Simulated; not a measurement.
{"formula": "ScHf5Co6", "space_group": "Cmmm", "property": "plasma frequency and Fermi velocity", "method": {"name": "r²SCAN", "program": "The DFT code and BoltzTraP2 26.3.1", "known_error": "In our tests on 28 metals, its plasma frequencies missed the measured ones by 13% in the median and were mostly too high, most of all in the magnets Fe and FeSn, at 1.7 and 2.6 times the measured."}, "notes": ["BoltzTraP2 interpolated the bands from 9255 irreducible k-points. The sums over the Fermi surface are at 300 K, without spin–orbit coupling. The plasma frequency is Drude's, unscreened. All electrons are taken to have one mean free path λ, which isn't calculated. Correlations that make electrons heavier are left out.", "These are the figures of the magnetic order that is given, and can change much with that order.", "The remaining notes are on the crystal's structure and ground state.", "r²SCAN can give a metal moments that are too large, or that the real one lacks, and can choose the wrong order."], "structure": {"cell": {"a": 4.476, "b": 13.429, "c": 6.326}, "sites": [["Sc", "2a", 0, 0, 0], ["Hf", "2d", 0, 0, 0.5], ["Hf", "4i", 0, 0.3343, 0], ["Hf", "4j", 0, 0.3339, 0.5], ["Co", "4l", 0, 0.5, 0.2549], ["Co", "8n", 0, 0.1687, 0.2515]], "relaxed_in": "r²SCAN", "starting_structure": "a calculated one from the Alexandria database"}, "values": {"plasma_frequency_eV": 3.92, "rms_fermi_velocity_1e5_m_per_s": 5.11, "resistivity_times_mean_free_path_1e-16_ohm_m2": 17.2, "lowest_plasma_frequency_eV": 3.74, "highest_plasma_frequency_eV": 4.09, "resistivity_times_mean_free_path_along_best_axis_1e-16_ohm_m2": 16.0, "resistivity_times_mean_free_path_along_worst_axis_1e-16_ohm_m2": 18.9, "spin_polarisation_of_current_percent": 65}, "ground_state": {"method": "r²SCAN", "program": "dft", "energy_above_hull_meV_per_atom": 0, "magnetic_order": "ferromagnetic"}, "notes_on_the_results": {"notes": ["The plasma frequency is 4.09 eV along c, 3.93 along a and 3.74 along b, with a root mean square of 3.92.", "The resistivity times λ is 16.0 × 10⁻¹⁶ Ω m² along c, 17.0 along a and 18.9 along b, with a harmonic mean of 17.2.", "The mean plasma frequency is 3.56 eV for the majority spin and 1.64 eV for the minority spin, which add in squares. In these sums the two spins have 0.29 and 0.07 states per eV and atom, with root-mean-square velocities of 5.15 and 4.90 × 10⁵ m/s. With one relaxation time, the current's spin polarisation is 65%, in favour of the majority spin."]}, "run_times": {"this_property": ["r²SCAN single point with band energies, 41 runs (12 atoms, 480 k-points, spin-polarised): from 57 s (bands at 83 k-points) to 3.1 min (bands at 440 k-points) on 16 vCPUs, summing to 62 min.", "BoltzTraP2, band interpolation and Boltzmann transport, 4 runs (12 atoms, 16 bands): from 8 s (478 irreducible k-points) to 16 s (1,222 irreducible k-points) on 4 vCPUs (Intel Xeon), summing to 47 s.", "BoltzTraP2, band interpolation and Boltzmann transport, 2 runs (12 atoms, 16 bands): 50 s (3,381 irreducible k-points) and 4.6 min (9,255 irreducible k-points) on 32 vCPUs (Intel Xeon).", "Together these used 19 vCPU-hours."]}}